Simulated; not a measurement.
{"formula": "Sn2P2O7", "space_group": "P2_1/c", "property": "electric field gradients and quadrupole couplings", "method": {"name": "r²SCAN", "program": "dft", "known_error": "In our tests on 74 crystals, 83 quadrupole couplings of various elements lay typically 10% from the measured ones, and within 25% four times in five, though small ones can be far off."}, "notes": ["The gradients are for atoms at rest. Vzz is the tensor's principal value of largest size. A coupling is the size of eQVzz/h, for the isotope's tabulated quadrupole moment Q (Stone, IAEA, INDC(NDS)-0833, 2021). A site's number counts its element's sites in the structure's order.", "Spin–orbit coupling is left out, which can move the gradients at and beside Sn. In our tests it moved some heavy elements' by next to nothing, and Bi's in Bi₂Se₃ by over half.", "The remaining notes are on the crystal's structure and ground state.", "The gap in r²SCAN is typically 20 to 30% too narrow, by our tests."], "caution": "The crystal's structure or ground state is in some doubt; see the notes after the results.", "values": {"sites": {"Sn": {"Vzz_1e21_V_per_m2": -20.9, "asymmetry": 0.12}, "P": {"Vzz_1e21_V_per_m2": 6.11, "asymmetry": 0.19}, "O1": {"Vzz_1e21_V_per_m2": 15.9, "asymmetry": 0.02, "Vzz_axis": "towards a neighbouring P", "isotope": "17O", "quadrupole_coupling_size_MHz": 9.86, "highest_NQR_line_MHz": 2.96}, "O2": {"Vzz_1e21_V_per_m2": 11.0, "asymmetry": 0.13, "Vzz_axis": "towards a neighbouring P", "isotope": "17O", "quadrupole_coupling_size_MHz": 6.83, "highest_NQR_line_MHz": 2.04}, "O3": {"Vzz_1e21_V_per_m2": 9.63, "asymmetry": 0.33, "Vzz_axis": "towards a neighbouring P", "isotope": "17O", "quadrupole_coupling_size_MHz": 5.96, "highest_NQR_line_MHz": 1.75}, "O4": {"Vzz_1e21_V_per_m2": 9.34, "asymmetry": 0.39, "Vzz_axis": "towards a neighbouring P", "isotope": "17O", "quadrupole_coupling_size_MHz": 5.78, "highest_NQR_line_MHz": 1.69}}}, "structure": {"cell": {"a": 5.227, "b": 9.661, "c": 7.443, "beta": 115.21}, "sites": [["Sn", "4e", 0.3535, 0.1178, 0.6408], ["P", "4e", 0.116, 0.6079, 0.3917], ["O", "2a", 0, 0, 0], ["O", "4e", 0.0846, 0.2302, 0.171], ["O", "4e", 0.1033, 0.5367, 0.2047], ["O", "4e", 0.4147, 0.6454, 0.5359]], "relaxed_in": "r²SCAN", "starting_structure": "a calculated one from the Materials Project"}, "ground_state": {"method": "r²SCAN", "program": "dft", "energy_above_hull_meV_per_atom": 16, "magnetic_order": "none"}, "notes_on_the_results": {"notes": ["By Löwdin's projections, O1's p orbital along the axis of Vzz holds 1.49 electrons, and the two across it 1.85 each on average; O2's p orbital along the axis of Vzz holds 1.51 electrons, and the two across it 1.80 each on average; O3's p orbital along the axis of Vzz holds 1.53 electrons, and the two across it 1.78 each on average. These counts move charge from anions to cations, so they compare only between sites with like neighbours, and to about 0.03 electron. In our tests such counts followed large changes of a gradient, but not always those of about 10%.", "The remaining notes are on the crystal's structure and ground state.", "The crystal lies 16 meV per atom above another structure of this formula, a measured one (COD 4000542) in space group P-1."]}, "run_times": {"this_property": ["r²SCAN single point with electric field gradients (22 atoms, 120 k-points): 8 s on 16 vCPUs (AMD EPYC).", "r²SCAN single point (22 atoms, 120 k-points): 15 s on 16 vCPUs (AMD EPYC).", "Together these used 6.1 vCPU-minutes."]}}